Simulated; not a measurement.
{"material": "TiSi₂ on Ga₂AsSb(001)", "family": "semiconductors under one contact", "design": {"semiconductor": "Ga2AsSb", "face": "(001)", "contact": "TiSi2"}, "name": "TiSi₂ on Ga₂AsSb(001)", "semiconductor": "Ga2AsSb", "semiconductor_face": "(001)", "contact": "TiSi2", "contact_structure": "C54", "contact_space_group": "Fddd", "spin": "none, so any magnetic order is left out", "terminating_element": null, "segregated_element": null, "method": "Periodic cells of alternating semiconductor and contact, each with two interfaces and its own orientation of the contact, which takes the strain. The learned potential PET-MAD chose each cell's endings and arrangement. Our DFT code then relaxed all but the semiconductor's middle in r²SCAN (PAW, 480 eV). A barrier joins r²SCAN's Fermi level to the bulk's HSE06 band edges through the electrostatic potential in that middle, with spin–orbit coupling in the valence edge. It and the interface energy are means of the cell's two interfaces. The interface energy is against the bulk semiconductor and the strained contact, whose strain energy is the learned potential's, at the chemical potentials given, which are in the middle of any range that is left free, and against the pure element for any added atoms. That with no reservoir has each cell at the potentials that favour it least, of those that the two crystals allow with the difference between the two mixed elements held as given. A relaxation has settled once its forces are under 0.12 eV/Å and the next step promises under 0.03 eV, or once they are under 0.35 eV/Å and two steps have gained under 0.03 eV.", "check_against_measurements": {"summary": "The calculated electron barriers were compared with 84 published values, for cleanly laid metals and a few silicides on 16 semiconductors, and their difference between two semiconductors under one contact was 0.42 eV off (root mean square), or 0.38 eV without two partly finished cases. Diamond, SiC, GaN and ZnO were then set aside, as their barriers had been 0.6 to 1.2 eV off in separate checks of changing the contact, and on the other eleven it was 0.30 eV off, against 0.58 eV for predicting none, with barriers that were 0.16 eV too low on average, and nearly 0.4 eV on ZnS, ZnTe and CdTe. The difference between two contacts on one III–V crystal was worse than predicting none, and so was that between two nitrides or other such compounds on Si or Ge. On Ge, counting a later comparison, six of the seven contacts that were calculated under 0.35 eV measure 0.49 to 0.60. The ordered alloys, InAs, GaSb, AlSb, AlP, BP, BAs, BeTe, CdSe, the polar faces of CdS, compound contacts on any of these but Si and Ge, hole barriers, interface energies and the effect of changing the face are unchecked.", "properties": {"electron barrier": {"bar": "missed, with an error in a change of 0.42 eV, against a bar of 0.40 and 1.50 for predicting no change, once two partly finished cases are counted", "least_change_taken_as_resolved": "0.45 eV"}}, "failed": {"a barrier's change between two contacts on one III–V crystal": "an error in a change of 0.22 eV, against a bar of 0.40 and 0.17 for predicting no change", "a barrier's change between two nitrides or other such compounds on Si or Ge": "an error in a change of 0.36 eV, against a bar of 0.40 and 0.26 for predicting no change"}}, "notes": ["arsenic's chemical potential is against its layers as r²SCAN relaxed them, which lie much further apart than in grey arsenic", "every interface is clean and at 0 K; the search lets the outer 3 to 4 Å of each crystal mix, which for a reactive metal can take up most or all of the contact, as that may be only 11 Å thick", "the search is short and can miss the lowest arrangement, and the barriers have no image lowering or band bending", "the k-mesh is shifted to leave out the zone's centre, so states at a band's very edge aren't sampled; a negative barrier means that the Fermi level lies in the band, and its size is rough", "VASP supplied the band edges' small steps from the k-mesh to the true extrema, and the spin–orbit shift", "the two mixed elements' chemical potentials differ as the energies of formation of GaAs and GaSb do, or as nearly as the contact allows", "Ga₂AsSb is an ordered crystal, which stands for the alloy with equal parts", "a parent compound's calculated gap is 0.2 to 0.4 eV too narrow, so this crystal's is probably narrower than the real alloy's"], "caution": "Some of these results are doubtful; see the notes after them.", "electron_barrier_eV": 0.08, "hole_barrier_eV": 0.33, "hse06_band_gap_eV": 0.41, "interface_energy_J_per_m2": 1.22, "interface_energy_with_no_reservoir_J_per_m2": 1.65, "values_are": "means over the cells", "cells_without_a_result": 0, "barrier_standard_error_eV": 0.07, "barrier_standard_error_is": "from the 0.14 eV by which such a contact's cells usually scatter", "chemical_potentials_against_the_elements_eV": {"Ga": -0.2, "As": -0.63, "Sb": -0.2, "Ti": -0.79, "Si": -0.4}, "cells": [{"contact_face": "(010)", "contact_strains_percent": [3.1, -0.4], "area_angstrom2": 104.6, "formula": "As24Ga44Sb24Si62Ti36", "electron_barrier_eV": 0.12, "hole_barrier_eV": 0.29, "interface_energy_J_per_m2": 1.11, "rough_electron_barriers_at_the_semiconductors_upper_and_lower_faces_from_the_field_in_its_middle_eV": [0.05, 0.19], "k_mesh": [4, 2, 1], "largest_force_eV_per_angstrom": 0.089, "relaxation_settled": true, "thickest_mixed_layer_angstrom": 0.8, "contact_atoms": 98, "contact_atoms_over_3.6_angstrom_from_the_semiconductors": 59, "structure_from_the_learned_potential": {"lattice_angstrom": [[-8.351, 0.0, 0.0], [-4.176, -12.527, 0.0], [-0.145, -2.612, 35.975]], "species": ["Ti", "Ti", "Ti", "Ti", "Ti", "Si", "Si", "Si", "Si", "Si", "Si", "Si", "Si", "Si", "Si", "Ti", "Ti", "Ti", "Ti", "Ti", "Si", "Si", "Si", "Ga", "Ga", "Sb", "Sb", "Sb", "Sb", "Sb", "Sb", "Ga", "Ga", "Ga", "Ga", "Ga", "Ga", "As", "As", "As", "As", "As", "As", "Ga", "Ga", "Ga", "Ga", "Ga", "Ga", "Sb", "Sb", "Sb", "Sb", "Sb", "Sb", "Ga", "Ga", "Ga", "Ga", "Ga", "Ga", "As", "As", "As", "As", "As", "As", "Ga", "Ga", "Ga", "Ga", "Ga", "Ga", "Sb", "Sb", "Sb", "Sb", "Sb", "Sb", "Ga", "Ga", "Ga", "Ga", "Ga", "Ga", "As", "As", "As", "As", "As", "As", "Ga", "Ga", "Ga", "Ga", "Ga", "Ga", "Sb", "Sb", "Sb", "Sb", "Sb", "Sb", "Ga", "Ga", "Ga", "Ga", "Ga", "Ga", "As", "Ti", "As", "As", "As", "As", "As", "Ti", "Ti", "Ti", "Ti", "Ti", "Si", "Si", "Si", "Si", "Si", "Si", "Si", "Si", "Si", "Ti", "Ti", "Ti", "Ti", "Ti", "Si", "Si", "Si", "Si", "Si", "Si", "Si", "Si", "Si", "Si", "Ti", "Ti", "Ti", "Ti", "Ti", "Si", "Si", "Si", "Si", "Si", "Si", "Si", "Si", "Si", "Si", "Ti", "Ti", "Ti", "Ti", "Ti", "Si", "Si", "Si", "Si", "Si", "Si", "Si", "Si", "Si", "Si", "Ti", "Ti", "Ti", "Ti", "Ti", "Si", "Si", "Si", "Si", "Si", "Si", "Si", "Si", "Si", "Si"], "cartesian_positions_angstrom": [[-10.438, -11.287, -14.364], [-6.268, -3.774, -14.372], [-2.086, -1.28, -14.363], [-6.258, -8.794, -14.364], [-10.438, -6.278, -14.317], [-4.192, -2.508, -13.615], [-8.336, -10.058, -13.605], [-8.344, -5.044, -13.514], [-4.181, -7.524, -13.508], [-8.351, -0.021, -13.461], [-4.18, -10.038, -13.279], [-8.349, -2.535, -13.276], [-4.167, -5.003, -13.171], [-8.364, -7.567, -13.161], [-4.176, -0.02, -13.124], [-6.264, -6.28, -12.344], [-6.258, -1.302, -12.334], [-6.268, -11.269, -12.327], [-2.099, -3.701, -12.32], [-10.428, -8.885, -12.305], [-10.432, -11.427, -11.71], [-2.088, -1.156, -11.699], [-10.439, -6.302, -11.641], [-6.221, -3.843, -11.609], [-6.278, -8.718, -11.602], [-8.303, -10.416, -10.388], [-4.226, -10.444, -10.379], [-4.23, -2.107, -10.381], [-8.277, -2.068, -10.367], [-8.21, -6.214, -10.268], [-4.314, -6.306, -10.269], [-8.352, -12.52, -8.698], [-8.347, -8.338, -8.672], [-4.17, -4.184, -8.672], [-8.348, -4.147, -8.642], [-4.175, -8.37, -8.639], [-4.174, -12.518, -8.659], [-10.43, -8.365, -7.29], [-2.09, -4.157, -7.29], [-6.267, -8.373, -7.279], [-6.254, -4.149, -7.282], [-10.431, -12.523, -7.299], [-6.271, -12.521, -7.303], [-10.436, -10.438, -5.907], [-10.439, -6.26, -5.916], [-6.266, -10.446, -5.901], [-6.264, -6.259, -5.91], [-6.261, -2.073, -5.902], [-2.09, -2.079, -5.909], [-8.351, -10.439, -4.326], [-8.351, -6.264, -4.326], [-4.176, -10.439, -4.326], [-4.176, -6.264, -4.326], [-4.176, -2.088, -4.326], [-8.351, -2.088, -4.326], [-8.351, -8.351, -2.748], [-8.351, -4.176, -2.748], [-4.176, -8.351, -2.748], [-4.176, -4.176, -2.748], [-8.351, -12.527, -2.748], [0.0, 0.0, -2.748], [-10.439, -8.351, -1.374], [-2.088, -4.176, -1.374], [-6.264, -8.351, -1.374], [-6.264, -4.176, -1.374], [-10.439, -12.527, -1.374], [-6.264, -12.527, -1.374], [-10.439, -10.439, 0.0], [-10.439, -6.264, 0.0], [-6.264, -10.439, 0.0], [-6.264, -6.264, 0.0], [-6.264, -2.088, 0.0], [-2.088, -2.088, 0.0], [-8.351, -10.439, 1.579], [-8.351, -6.264, 1.579], [-4.176, -10.439, 1.579], [-4.176, -6.264, 1.579], [-4.176, -2.088, 1.579], [-8.351, -2.088, 1.579], [-8.351, -8.351, 3.158], [-8.351, -4.176, 3.158], [-4.176, -8.351, 3.158], [-4.176, -4.176, 3.158], [-8.351, -12.527, 3.158], [0.0, 0.0, 3.158], [-10.439, -8.351, 4.531], [-2.088, -4.176, 4.531], [-6.264, -8.351, 4.531], [-6.264, -4.176, 4.531], [-10.439, -12.527, 4.531], [-6.264, -12.527, 4.531], [-10.582, -10.466, 6.038], [-10.46, -6.273, 5.835], [-6.193, -10.427, 5.98], [-6.22, -6.273, 5.876], [-6.305, -2.072, 5.902], [-1.994, -2.086, 5.842], [-8.371, -6.402, 7.337], [-4.087, -1.944, 7.387], [-8.356, -10.395, 7.447], [-8.371, -1.797, 7.524], [-4.144, -6.37, 7.516], [-4.297, -10.505, 7.928], [-8.5, -4.167, 8.579], [-4.23, -4.113, 8.83], [-7.848, -12.373, 9.048], [-8.534, -8.368, 9.138], [-4.605, -8.132, 9.511], [-0.985, -0.127, 9.68], [-6.468, -4.042, 10.036], [-2.997, -2.101, 10.267], [-1.905, -4.457, 10.419], [-6.458, -6.551, 10.624], [-6.368, -1.224, 10.697], [-10.07, -9.977, 11.118], [-6.951, -10.315, 11.163], [-4.315, -10.157, 11.351], [-8.426, -2.641, 11.364], [-4.348, -5.084, 11.418], [-8.572, -12.464, 11.562], [-8.427, -7.868, 11.638], [-4.204, -7.68, 12.102], [-0.153, -0.07, 12.145], [-8.5, -5.237, 12.236], [-4.434, -2.584, 12.251], [-2.216, -1.304, 12.612], [-6.436, -3.905, 12.706], [-2.202, -6.436, 12.752], [-10.673, -11.429, 12.893], [-6.234, -8.878, 12.885], [-2.238, -3.887, 13.265], [-6.386, -6.416, 13.38], [-6.436, -1.387, 13.408], [-10.602, -8.868, 13.489], [-6.366, -11.432, 13.504], [-8.52, -2.644, 14.164], [-4.315, -5.134, 14.168], [-4.298, -10.155, 14.218], [-4.334, -0.107, 14.207], [-8.481, -7.667, 14.262], [-4.318, -7.641, 14.737], [-8.504, -5.136, 14.748], [-4.32, -2.644, 14.742], [-0.124, -0.132, 14.758], [-8.49, -10.156, 14.736], [-2.235, -6.397, 15.518], [-6.412, -3.885, 15.512], [-2.234, -1.378, 15.464], [-10.573, -11.383, 15.546], [-6.402, -8.916, 15.529], [-10.576, -8.894, 16.227], [-6.405, -6.391, 16.188], [-2.236, -3.885, 16.152], [-6.41, -1.385, 16.195], [-6.406, -11.411, 16.23], [-4.317, -10.148, 16.861], [-8.486, -7.655, 16.848], [-4.319, -5.135, 16.816], [-8.504, -2.627, 16.819], [-4.32, -0.124, 16.827], [-0.142, -0.132, 17.514], [-8.493, -10.156, 17.524], [-4.318, -7.636, 17.512], [-8.494, -5.137, 17.496], [-4.322, -2.632, 17.501], [-10.584, -11.405, 18.292], [-6.404, -8.9, 18.286], [-2.225, -6.394, 18.273], [-6.409, -3.889, 18.267], [-2.235, -1.381, 18.261], [-10.581, -8.898, 18.866], [-6.405, -6.396, 18.843], [-2.233, -3.882, 18.824], [-6.407, -1.388, 18.839], [-6.404, -11.405, 18.854], [-8.496, -7.642, 19.631], [-4.317, -5.136, 19.589], [-8.499, -2.635, 19.617], [-4.324, -0.128, 19.603], [-4.315, -10.15, 19.637], [-8.501, -10.153, 20.289], [-4.316, -7.638, 20.278], [-8.5, -5.139, 20.219], [-4.321, -2.635, 20.291], [-0.142, -0.131, 20.222], [-10.585, -11.395, 20.927], [-6.406, -8.896, 20.887], [-2.232, -6.391, 20.914], [-6.412, -3.879, 20.886], [-2.23, -1.384, 20.889]]}, "structure_relaxed_in_r2scan": {"lattice_angstrom": [[-8.351, 0.0, 0.0], [-4.176, -12.527, 0.0], [-0.146, -2.62, 36.037]], "species": ["Ti", "Ti", "Ti", "Ti", "Ti", "Si", "Si", "Si", "Si", "Si", "Si", "Si", "Si", "Si", "Si", "Ti", "Ti", "Ti", "Ti", "Ti", "Si", "Si", "Si", "Ga", "Ga", "Sb", "Sb", "Sb", "Sb", "Sb", "Sb", "Ga", "Ga", "Ga", "Ga", "Ga", "Ga", "As", "As", "As", "As", "As", "As", "Ga", "Ga", "Ga", "Ga", "Ga", "Ga", "Sb", "Sb", "Sb", "Sb", "Sb", "Sb", "Ga", "Ga", "Ga", "Ga", "Ga", "Ga", "As", "As", "As", "As", "As", "As", "Ga", "Ga", "Ga", "Ga", "Ga", "Ga", "Sb", "Sb", "Sb", "Sb", "Sb", "Sb", "Ga", "Ga", "Ga", "Ga", "Ga", "Ga", "As", "As", "As", "As", "As", "As", "Ga", "Ga", "Ga", "Ga", "Ga", "Ga", "Sb", "Sb", "Sb", "Sb", "Sb", "Sb", "Ga", "Ga", "Ga", "Ga", "Ga", "Ga", "As", "Ti", "As", "As", "As", "As", "As", "Ti", "Ti", "Ti", "Ti", "Ti", "Si", "Si", "Si", "Si", "Si", "Si", "Si", "Si", "Si", "Ti", "Ti", "Ti", "Ti", "Ti", "Si", "Si", "Si", "Si", "Si", "Si", "Si", "Si", "Si", "Si", "Ti", "Ti", "Ti", "Ti", "Ti", "Si", "Si", "Si", "Si", "Si", "Si", "Si", "Si", "Si", "Si", "Ti", "Ti", "Ti", "Ti", "Ti", "Si", "Si", "Si", "Si", "Si", "Si", "Si", "Si", "Si", "Si", "Ti", "Ti", "Ti", "Ti", "Ti", "Si", "Si", "Si", "Si", "Si", "Si", "Si", "Si", "Si", "Si"], "cartesian_positions_angstrom": [[-10.441, -11.256, -14.335], [-6.265, -3.758, -14.407], [-2.081, -1.304, -14.342], [-6.255, -8.805, -14.391], [-10.436, -6.276, -14.316], [-4.204, -2.504, -13.663], [-8.32, -10.053, -13.665], [-8.322, -5.042, -13.555], [-4.194, -7.521, -13.553], [-8.348, -0.017, -13.52], [-4.196, -10.026, -13.261], [-8.324, -2.537, -13.266], [-4.182, -4.992, -13.145], [-8.342, -7.565, -13.14], [-4.177, -0.016, -13.075], [-6.26, -6.279, -12.336], [-6.264, -1.283, -12.376], [-6.26, -11.276, -12.384], [-2.085, -3.709, -12.399], [-10.437, -8.852, -12.393], [-10.465, -11.411, -11.673], [-2.055, -1.151, -11.675], [-10.438, -6.282, -11.652], [-6.22, -3.823, -11.651], [-6.293, -8.735, -11.645], [-8.313, -10.438, -10.409], [-4.254, -10.502, -10.352], [-4.212, -2.093, -10.403], [-8.261, -2.028, -10.348], [-8.209, -6.197, -10.259], [-4.316, -6.337, -10.257], [-8.349, -12.527, -8.689], [-8.376, -8.34, -8.698], [-4.15, -4.188, -8.7], [-8.378, -4.138, -8.655], [-4.145, -8.39, -8.649], [-4.176, -12.528, -8.597], [-10.427, -8.378, -7.275], [-2.097, -4.152, -7.279], [-6.271, -8.388, -7.3], [-6.255, -4.143, -7.302], [-10.419, -12.526, -7.272], [-6.282, -12.528, -7.27], [-10.432, -10.445, -5.896], [-10.439, -6.263, -5.915], [-6.27, -10.44, -5.898], [-6.264, -6.264, -5.929], [-6.257, -2.088, -5.9], [-2.094, -2.084, -5.897], [-8.351, -10.439, -4.326], [-8.351, -6.264, -4.326], [-4.176, -10.439, -4.326], [-4.176, -6.264, -4.326], [-4.176, -2.088, -4.326], [-8.351, -2.088, -4.326], [-8.351, -8.351, -2.748], [-8.351, -4.176, -2.748], [-4.176, -8.351, -2.748], [-4.176, -4.176, -2.748], [-8.351, -12.527, -2.748], [0.0, 0.0, -2.748], [-10.439, -8.351, -1.374], [-2.088, -4.176, -1.374], [-6.264, -8.351, -1.374], [-6.264, -4.176, -1.374], [-10.439, -12.527, -1.374], [-6.264, -12.527, -1.374], [-10.439, -10.439, 0.0], [-10.439, -6.264, 0.0], [-6.264, -10.439, 0.0], [-6.264, -6.264, 0.0], [-6.264, -2.088, 0.0], [-2.088, -2.088, 0.0], [-8.351, -10.439, 1.579], [-8.351, -6.264, 1.579], [-4.176, -10.439, 1.579], [-4.176, -6.264, 1.579], [-4.176, -2.088, 1.579], [-8.351, -2.088, 1.579], [-8.351, -8.351, 3.158], [-8.351, -4.176, 3.158], [-4.176, -8.351, 3.158], [-4.176, -4.176, 3.158], [-8.351, -12.527, 3.158], [0.0, 0.0, 3.158], [-10.439, -8.351, 4.531], [-2.088, -4.176, 4.531], [-6.264, -8.351, 4.531], [-6.264, -4.176, 4.531], [-10.439, -12.527, 4.531], [-6.264, -12.527, 4.531], [-10.604, -10.456, 6.049], [-10.466, -6.278, 5.826], [-6.204, -10.423, 5.978], [-6.211, -6.271, 5.885], [-6.316, -2.068, 5.896], [-2.001, -2.086, 5.844], [-8.379, -6.391, 7.324], [-4.108, -1.938, 7.374], [-8.369, -10.395, 7.454], [-8.366, -1.789, 7.503], [-4.129, -6.359, 7.515], [-4.326, -10.485, 7.914], [-8.534, -4.146, 8.563], [-4.265, -4.099, 8.794], [-7.815, -12.379, 9.048], [-8.535, -8.352, 9.126], [-4.562, -8.105, 9.513], [-0.958, -0.175, 9.647], [-6.487, -4.148, 9.996], [-3.048, -2.106, 10.274], [-1.916, -4.45, 10.44], [-6.484, -6.608, 10.569], [-6.279, -1.239, 10.674], [-10.069, -9.932, 11.096], [-6.932, -10.273, 11.122], [-4.284, -10.166, 11.4], [-8.394, -2.648, 11.351], [-4.344, -5.071, 11.42], [-8.553, -12.398, 11.597], [-8.439, -7.904, 11.67], [-4.197, -7.688, 12.087], [-0.139, -0.097, 12.112], [-8.518, -5.242, 12.173], [-4.461, -2.581, 12.233], [-2.21, -1.318, 12.625], [-6.441, -3.919, 12.745], [-2.207, -6.42, 12.815], [-10.678, -11.412, 12.907], [-6.206, -8.895, 12.905], [-2.238, -3.881, 13.278], [-6.38, -6.42, 13.335], [-6.425, -1.392, 13.388], [-10.602, -8.863, 13.472], [-6.354, -11.439, 13.469], [-8.513, -2.642, 14.169], [-4.325, -5.126, 14.187], [-4.286, -10.168, 14.228], [-4.313, -0.127, 14.225], [-8.482, -7.651, 14.278], [-4.318, -7.631, 14.753], [-8.502, -5.118, 14.743], [-4.319, -2.638, 14.747], [-0.111, -0.147, 14.779], [-8.486, -10.162, 14.701], [-2.23, -6.388, 15.53], [-6.41, -3.89, 15.522], [-2.226, -1.377, 15.465], [-10.566, -11.384, 15.56], [-6.402, -8.928, 15.527], [-10.575, -8.887, 16.237], [-6.406, -6.392, 16.174], [-2.234, -3.881, 16.166], [-6.397, -1.385, 16.18], [-6.402, -11.424, 16.217], [-4.314, -10.152, 16.872], [-8.486, -7.65, 16.872], [-4.317, -5.136, 16.846], [-8.5, -2.629, 16.842], [-4.313, -0.132, 16.859], [-0.135, -0.13, 17.515], [-8.488, -10.152, 17.518], [-4.317, -7.646, 17.52], [-8.495, -5.139, 17.508], [-4.319, -2.637, 17.536], [-10.577, -11.404, 18.299], [-6.401, -8.906, 18.296], [-2.227, -6.392, 18.277], [-6.412, -3.891, 18.274], [-2.226, -1.375, 18.266], [-10.581, -8.898, 18.91], [-6.409, -6.393, 18.858], [-2.231, -3.891, 18.875], [-6.407, -1.379, 18.876], [-6.399, -11.404, 18.873], [-8.485, -7.655, 19.651], [-4.323, -5.139, 19.604], [-8.495, -2.634, 19.635], [-4.314, -0.128, 19.615], [-4.32, -10.146, 19.654], [-8.492, -10.161, 20.333], [-4.321, -7.636, 20.325], [-8.495, -5.138, 20.261], [-4.322, -2.635, 20.344], [-0.14, -0.132, 20.264], [-10.582, -11.39, 20.936], [-6.404, -8.901, 20.949], [-2.232, -6.408, 20.93], [-6.41, -3.863, 20.928], [-2.229, -1.406, 20.922]]}}, {"contact_face": "(100)", "contact_strains_percent": [1.5, -2.0], "area_angstrom2": 69.7, "formula": "As16Ga36Sb16Si43Ti25", "electron_barrier_eV": 0.12, "hole_barrier_eV": 0.29, "interface_energy_J_per_m2": 1.24, "rough_electron_barriers_at_the_semiconductors_upper_and_lower_faces_from_the_field_in_its_middle_eV": [0.03, 0.22], "k_mesh": [4, 4, 1], "largest_force_eV_per_angstrom": 0.11, "relaxation_settled": true, "thickest_mixed_layer_angstrom": 1.2, "contact_atoms": 68, "contact_atoms_over_3.6_angstrom_from_the_semiconductors": 41, "structure_from_the_learned_potential": {"lattice_angstrom": [[8.351, 0.0, 0.0], [0.0, 8.351, 0.0], [-4.077, -1.227, 38.391]], "species": ["Si", "Si", "Si", "Si", "Ti", "Ti", "Si", "Si", "Si", "Si", "Ti", "Ti", "Si", "Si", "Si", "Si", "Ti", "Ti", "Ga", "Ga", "Ga", "Ga", "Ti", "Ti", "Sb", "Sb", "Sb", "Sb", "Ga", "Ga", "Ga", "Ga", "As", "As", "As", "As", "Ga", "Ga", "Ga", "Ga", "Sb", "Sb", "Sb", "Sb", "Ga", "Ga", "Ga", "Ga", "As", "As", "As", "As", "Ga", "Ga", "Ga", "Ga", "Sb", "Sb", "Sb", "Sb", "Ga", "Ga", "Ga", "Ga", "As", "As", "As", "As", "Ga", "Ga", "Ga", "Ga", "Sb", "Sb", "Sb", "Sb", "Ga", "Ga", "Ga", "Ga", "As", "As", "As", "As", "Ga", "Ga", "Ga", "Ti", "Ti", "Ti", "Si", "Si", "Ga", "Si", "Si", "Si", "Si", "Si", "Ti", "Ti", "Ti", "Ti", "Si", "Si", "Si", "Si", "Ti", "Ti", "Si", "Si", "Si", "Si", "Si", "Si", "Ti", "Ti", "Si", "Si", "Ti", "Ti", "Si", "Si", "Si", "Si", "Si", "Si", "Ti", "Ti", "Si", "Si", "Ti", "Ti", "Si", "Si", "Si", "Si"], "cartesian_positions_angstrom": [[4.081, 3.936, -15.704], [8.258, -0.24, -15.704], [4.123, 6.599, -15.708], [8.298, 2.424, -15.707], [4.098, 1.088, -15.676], [8.273, 5.265, -15.675], [6.237, 1.816, -14.525], [2.062, 5.992, -14.526], [6.152, 4.581, -14.483], [1.977, 0.406, -14.482], [6.191, 7.338, -14.452], [2.015, 3.162, -14.451], [3.975, 7.905, -13.433], [8.15, 3.73, -13.433], [4.204, 2.714, -13.406], [8.38, 6.89, -13.406], [4.104, 5.312, -13.246], [8.28, 1.136, -13.246], [5.864, 0.542, -12.247], [1.688, 4.719, -12.248], [6.404, 5.882, -12.013], [2.227, 1.708, -12.013], [6.216, 3.12, -12.038], [2.041, 7.296, -12.038], [4.127, 6.265, -10.384], [8.302, 2.089, -10.384], [4.238, 2.12, -10.254], [8.414, 6.296, -10.254], [4.212, 0.006, -8.685], [0.036, 4.182, -8.685], [8.325, 0.069, -8.653], [4.149, 4.244, -8.654], [6.26, 8.35, -7.265], [6.272, 4.179, -7.314], [2.096, 0.003, -7.314], [2.084, 4.174, -7.265], [6.269, 6.254, -5.906], [6.258, 2.101, -5.91], [2.082, 6.276, -5.91], [2.093, 2.078, -5.906], [8.351, 6.264, -4.326], [0.0, 2.088, -4.326], [4.176, 6.264, -4.326], [4.176, 2.088, -4.326], [0.0, 0.0, -2.748], [0.0, 4.176, -2.748], [4.176, 0.0, -2.748], [4.176, 4.176, -2.748], [6.264, 8.351, -1.374], [6.264, 4.176, -1.374], [2.088, 0.0, -1.374], [2.088, 4.176, -1.374], [6.264, 6.264, 0.0], [6.264, 2.088, 0.0], [2.088, 6.264, 0.0], [2.088, 2.088, 0.0], [8.351, 6.264, 1.579], [0.0, 2.088, 1.579], [4.176, 6.264, 1.579], [4.176, 2.088, 1.579], [0.0, 0.0, 3.158], [0.0, 4.176, 3.158], [4.176, 0.0, 3.158], [4.176, 4.176, 3.158], [6.264, 8.351, 4.531], [6.264, 4.176, 4.531], [2.088, 0.0, 4.531], [2.088, 4.176, 4.531], [6.262, 6.264, 5.9], [6.262, 2.09, 5.91], [2.085, 6.262, 5.901], [2.085, 2.091, 5.908], [4.174, 6.29, 7.483], [-0.003, 6.213, 7.487], [4.174, 2.067, 7.503], [8.35, 2.107, 7.507], [-0.005, 8.323, 8.995], [4.182, 4.191, 9.012], [4.142, -0.009, 9.127], [0.043, 4.168, 9.155], [6.325, 8.317, 10.431], [6.197, 4.188, 10.477], [1.968, 0.004, 10.479], [2.219, 4.177, 10.514], [2.129, 6.294, 11.795], [6.263, 2.05, 11.799], [6.266, 6.271, 11.957], [2.102, 2.059, 12.004], [0.042, 8.233, 13.019], [4.189, 4.039, 13.034], [4.168, 1.217, 13.129], [4.22, 6.972, 13.165], [8.32, 5.41, 13.195], [0.023, 2.578, 13.21], [2.081, 0.587, 14.292], [2.134, 3.398, 14.299], [6.382, 7.667, 14.421], [6.187, 4.555, 14.424], [2.147, 6.168, 14.417], [6.271, 1.934, 14.422], [4.205, 8.209, 15.511], [0.008, 4.04, 15.529], [4.205, 5.417, 15.511], [4.169, 2.69, 15.507], [0.036, 1.202, 15.522], [0.039, 6.842, 15.531], [6.289, 6.118, 16.719], [2.107, 1.956, 16.714], [2.11, 4.785, 16.734], [6.283, 0.62, 16.757], [2.123, 7.481, 16.742], [6.273, 3.269, 16.75], [4.21, 6.857, 17.929], [0.028, 2.687, 17.927], [0.026, 8.21, 17.941], [4.19, 4.036, 17.946], [4.182, 1.216, 17.93], [0.017, 5.384, 17.932], [6.284, 1.944, 19.131], [2.112, 6.124, 19.125], [2.112, 0.596, 19.125], [6.287, 4.772, 19.12], [2.105, 3.293, 19.122], [6.285, 7.466, 19.12], [4.189, 2.69, 20.316], [0.017, 6.864, 20.315], [0.02, 4.033, 20.318], [4.199, 8.21, 20.318], [4.206, 5.384, 20.318], [0.03, 1.207, 20.317], [6.286, 6.125, 21.511], [2.109, 1.949, 21.513], [2.128, 4.776, 21.5], [6.305, 0.599, 21.502], [2.095, 7.464, 21.505], [6.269, 3.288, 21.505]]}, "structure_relaxed_in_r2scan": {"lattice_angstrom": [[8.351, 0.0, 0.0], [0.0, 8.351, 0.0], [-4.094, -1.22, 38.483]], "species": ["Si", "Si", "Si", "Si", "Ti", "Ti", "Si", "Si", "Si", "Si", "Ti", "Ti", "Si", "Si", "Si", "Si", "Ti", "Ti", "Ga", "Ga", "Ga", "Ga", "Ti", "Ti", "Sb", "Sb", "Sb", "Sb", "Ga", "Ga", "Ga", "Ga", "As", "As", "As", "As", "Ga", "Ga", "Ga", "Ga", "Sb", "Sb", "Sb", "Sb", "Ga", "Ga", "Ga", "Ga", "As", "As", "As", "As", "Ga", "Ga", "Ga", "Ga", "Sb", "Sb", "Sb", "Sb", "Ga", "Ga", "Ga", "Ga", "As", "As", "As", "As", "Ga", "Ga", "Ga", "Ga", "Sb", "Sb", "Sb", "Sb", "Ga", "Ga", "Ga", "Ga", "As", "As", "As", "As", "Ga", "Ga", "Ga", "Ti", "Ti", "Ti", "Si", "Si", "Ga", "Si", "Si", "Si", "Si", "Si", "Ti", "Ti", "Ti", "Ti", "Si", "Si", "Si", "Si", "Ti", "Ti", "Si", "Si", "Si", "Si", "Si", "Si", "Ti", "Ti", "Si", "Si", "Ti", "Ti", "Si", "Si", "Si", "Si", "Si", "Si", "Ti", "Ti", "Si", "Si", "Ti", "Ti", "Si", "Si", "Si", "Si"], "cartesian_positions_angstrom": [[4.103, 3.898, -15.742], [8.28, -0.279, -15.74], [4.135, 6.611, -15.743], [8.312, 2.434, -15.744], [4.107, 1.083, -15.716], [8.279, 5.258, -15.713], [6.259, 1.799, -14.565], [2.08, 5.974, -14.568], [6.16, 4.554, -14.509], [1.986, 0.381, -14.514], [6.21, 7.315, -14.491], [2.035, 3.138, -14.491], [3.974, 7.914, -13.44], [8.15, 3.733, -13.442], [4.221, 2.646, -13.439], [8.392, 6.821, -13.438], [4.121, 5.298, -13.256], [8.297, 1.118, -13.257], [5.84, 0.558, -12.269], [1.665, 4.736, -12.275], [6.385, 5.966, -11.958], [2.214, 1.789, -11.962], [6.199, 3.135, -12.059], [2.019, 7.313, -12.06], [4.05, 6.264, -10.378], [8.226, 2.081, -10.377], [4.244, 2.149, -10.22], [8.419, 6.316, -10.221], [4.2, 0.031, -8.688], [0.026, 4.201, -8.687], [8.328, 0.066, -8.646], [4.151, 4.246, -8.646], [6.256, 8.348, -7.262], [6.271, 4.184, -7.304], [2.095, 0.008, -7.303], [2.08, 4.174, -7.26], [6.271, 6.254, -5.906], [6.256, 2.103, -5.912], [2.08, 6.279, -5.911], [2.095, 2.079, -5.905], [8.351, 6.264, -4.326], [0.0, 2.088, -4.326], [4.176, 6.264, -4.326], [4.176, 2.088, -4.326], [0.0, 0.0, -2.748], [0.0, 4.176, -2.748], [4.176, 0.0, -2.748], [4.176, 4.176, -2.748], [6.264, 8.351, -1.374], [6.264, 4.176, -1.374], [2.088, 0.0, -1.374], [2.088, 4.176, -1.374], [6.264, 6.264, 0.0], [6.264, 2.088, 0.0], [2.088, 6.264, 0.0], [2.088, 2.088, 0.0], [8.351, 6.264, 1.579], [0.0, 2.088, 1.579], [4.176, 6.264, 1.579], [4.176, 2.088, 1.579], [0.0, 0.0, 3.158], [0.0, 4.176, 3.158], [4.176, 0.0, 3.158], [4.176, 4.176, 3.158], [6.264, 8.351, 4.531], [6.264, 4.176, 4.531], [2.088, 0.0, 4.531], [2.088, 4.176, 4.531], [6.261, 6.262, 5.9], [6.261, 2.089, 5.913], [2.084, 6.26, 5.899], [2.084, 2.089, 5.914], [4.172, 6.3, 7.473], [-0.004, 6.199, 7.475], [4.174, 2.049, 7.5], [8.346, 2.118, 7.502], [-0.004, 8.318, 8.961], [4.164, 4.187, 8.979], [4.139, -0.018, 9.147], [0.038, 4.171, 9.171], [6.345, 8.314, 10.418], [6.161, 4.182, 10.464], [1.955, -0.015, 10.464], [2.221, 4.178, 10.505], [2.114, 6.284, 11.809], [6.279, 2.045, 11.805], [6.251, 6.26, 11.983], [2.09, 2.053, 11.99], [0.039, 8.232, 13.028], [4.205, 4.038, 13.008], [4.167, 1.263, 13.125], [4.214, 6.98, 13.178], [8.32, 5.435, 13.2], [0.036, 2.553, 13.194], [2.082, 0.576, 14.288], [2.129, 3.414, 14.28], [6.363, 7.684, 14.413], [6.194, 4.556, 14.41], [2.142, 6.16, 14.425], [6.274, 1.943, 14.43], [4.208, 8.218, 15.514], [0.006, 4.024, 15.526], [4.203, 5.418, 15.533], [4.167, 2.688, 15.523], [0.039, 1.195, 15.534], [0.036, 6.852, 15.54], [6.29, 6.12, 16.693], [2.102, 1.96, 16.713], [2.108, 4.774, 16.74], [6.285, 0.607, 16.768], [2.119, 7.495, 16.748], [6.269, 3.284, 16.761], [4.215, 6.844, 17.952], [0.027, 2.666, 17.957], [0.025, 8.215, 17.947], [4.19, 4.036, 17.95], [4.178, 1.229, 17.95], [0.013, 5.395, 17.947], [6.285, 1.947, 19.158], [2.113, 6.126, 19.145], [2.109, 0.582, 19.147], [6.283, 4.752, 19.149], [2.101, 3.325, 19.137], [6.285, 7.497, 19.143], [4.182, 2.67, 20.333], [0.013, 6.839, 20.331], [0.017, 4.034, 20.349], [4.195, 8.213, 20.347], [4.206, 5.41, 20.341], [0.03, 1.23, 20.343], [6.289, 6.125, 21.552], [2.112, 1.949, 21.559], [2.123, 4.754, 21.527], [6.3, 0.578, 21.527], [2.098, 7.477, 21.542], [6.269, 3.3, 21.543]]}}, {"contact_face": "(010)", "contact_strains_percent": [4.8, -2.0], "area_angstrom2": 104.6, "formula": "As24Ga49Sb24Si60Ti37", "electron_barrier_eV": -0.02, "hole_barrier_eV": 0.44, "interface_energy_J_per_m2": 1.15, "depth_of_the_deepest_atom_whose_bonding_differs_from_the_bulks_angstrom": 4.4, "k_mesh": [4, 2, 1], "largest_force_eV_per_angstrom": 0.119, "relaxation_settled": true, "thickest_mixed_layer_angstrom": 1.4, "contact_atoms": 97, "contact_atoms_over_3.6_angstrom_from_the_semiconductors": 55, "structure_from_the_learned_potential": {"lattice_angstrom": [[-8.351, 0.0, 0.0], [-4.176, -12.527, 0.0], [0.237, -5.623, 36.932]], "species": ["Si", "Si", "Si", "Si", "Si", "Ti", "Ti", "Ti", "Ti", "Ti", "Si", "Si", "Si", "Si", "Si", "Si", "Si", "Si", "Si", "Si", "Ti", "Ti", "Ti", "Ti", "Ti", "Ga", "Ga", "Ga", "Ga", "Ga", "Ti", "Ga", "Sb", "Sb", "Sb", "Sb", "Sb", "Sb", "Ga", "Ga", "Ga", "Ga", "Ga", "Ga", "As", "As", "As", "As", "As", "As", "Ga", "Ga", "Ga", "Ga", "Ga", "Ga", "Sb", "Sb", "Sb", "Sb", "Sb", "Sb", "Ga", "Ga", "Ga", "Ga", "Ga", "Ga", "As", "As", "As", "As", "As", "As", "Ga", "Ga", "Ga", "Ga", "Ga", "Ga", "Sb", "Sb", "Sb", "Sb", "Sb", "Sb", "Ga", "Ga", "Ga", "Ga", "Ga", "Ga", "As", "As", "As", "As", "As", "As", "Ga", "Ga", "Ga", "Ga", "Ga", "Ga", "Sb", "Sb", "Sb", "Sb", "Sb", "Sb", "Ga", "Ga", "Ga", "Ga", "Ga", "Ga", "Ti", "Ga", "As", "As", "As", "As", "As", "As", "Ti", "Ti", "Ti", "Ti", "Ti", "Si", "Si", "Si", "Si", "Si", "Si", "Si", "Si", "Si", "Si", "Ti", "Ti", "Ti", "Ti", "Ti", "Si", "Si", "Si", "Si", "Si", "Si", "Si", "Si", "Si", "Si", "Ti", "Ti", "Ti", "Ti", "Ti", "Si", "Si", "Si", "Si", "Si", "Si", "Si", "Si", "Si", "Si", "Ti", "Ti", "Ti", "Ti", "Ti", "Si", "Si", "Si", "Si", "Si", "Si", "Si", "Si", "Si", "Si", "Ti", "Ti", "Ti", "Ti", "Ti", "Si", "Si", "Si", "Si", "Si"], "cartesian_positions_angstrom": [[-4.251, -2.224, -15.715], [-4.22, -7.2, -15.689], [-8.438, -9.762, -15.707], [-8.417, -4.748, -15.701], [-4.271, -12.232, -15.672], [-6.322, -8.501, -15.045], [-2.172, -0.964, -14.895], [-10.524, -10.986, -14.905], [-6.34, -3.473, -14.912], [-2.138, -5.979, -14.867], [-8.466, -2.225, -14.212], [-8.419, -7.305, -14.183], [-4.248, -9.686, -14.159], [-8.416, -12.235, -14.134], [-4.211, -4.704, -14.014], [-6.324, -10.948, -13.836], [-6.355, -6.064, -13.929], [-6.343, -0.851, -13.764], [-2.14, -3.478, -13.584], [-10.493, -8.489, -13.59], [-4.328, -2.264, -13.059], [-4.207, -7.157, -12.981], [-8.321, -4.719, -13.026], [-8.388, -9.756, -12.993], [-4.342, -12.272, -12.917], [-6.457, -8.182, -12.233], [-10.655, -10.779, -12.154], [-6.813, -2.54, -12.07], [-10.235, -6.204, -12.081], [-2.182, -1.263, -11.982], [-5.708, -4.924, -11.86], [-6.378, -11.135, -11.413], [-7.97, -6.164, -10.467], [-4.337, -2.11, -10.349], [-3.919, -6.289, -10.265], [-8.624, -2.04, -10.244], [-4.159, -10.414, -10.226], [-8.619, -10.503, -10.228], [-8.31, -8.279, -8.769], [-8.362, -4.211, -8.698], [-4.086, -4.152, -8.682], [-8.354, 0.019, -8.631], [-4.317, -0.074, -8.624], [-4.102, -8.301, -8.607], [-10.362, -8.325, -7.286], [-2.054, -4.167, -7.268], [-6.245, -8.337, -7.327], [-6.233, -4.165, -7.342], [-10.503, -12.556, -7.207], [-6.323, -12.527, -7.325], [-10.429, -10.425, -5.893], [-10.438, -6.249, -5.89], [-6.276, -10.441, -5.922], [-6.26, -6.241, -5.924], [-6.264, -2.131, -5.886], [-2.091, -2.063, -5.905], [-8.351, -10.439, -4.326], [-8.351, -6.264, -4.326], [-4.176, -10.439, -4.326], [-4.176, -6.264, -4.326], [-4.176, -2.088, -4.326], [-8.351, -2.088, -4.326], [-8.351, -8.351, -2.748], [-8.351, -4.176, -2.748], [-4.176, -8.351, -2.748], [-4.176, -4.176, -2.748], [-8.351, -12.527, -2.748], [0.0, 0.0, -2.748], [-10.439, -8.351, -1.374], [-2.088, -4.176, -1.374], [-6.264, -8.351, -1.374], [-6.264, -4.176, -1.374], [-10.439, -12.527, -1.374], [-6.264, -12.527, -1.374], [-10.439, -10.439, 0.0], [-10.439, -6.264, 0.0], [-6.264, -10.439, 0.0], [-6.264, -6.264, 0.0], [-6.264, -2.088, 0.0], [-2.088, -2.088, 0.0], [-8.351, -10.439, 1.579], [-8.351, -6.264, 1.579], [-4.176, -10.439, 1.579], [-4.176, -6.264, 1.579], [-4.176, -2.088, 1.579], [-8.351, -2.088, 1.579], [-8.351, -8.351, 3.158], [-8.351, -4.176, 3.158], [-4.176, -8.351, 3.158], [-4.176, -4.176, 3.158], [-8.351, -12.527, 3.158], [0.0, 0.0, 3.158], [-10.439, -8.351, 4.531], [-2.088, -4.176, 4.531], [-6.264, -8.351, 4.531], [-6.264, -4.176, 4.531], [-10.439, -12.527, 4.531], [-6.264, -12.527, 4.531], [-10.534, -10.453, 5.951], [-10.508, -6.262, 5.921], [-6.211, -10.46, 5.889], [-6.252, -6.262, 5.847], [-6.208, -2.071, 5.864], [-2.055, -2.079, 5.965], [-8.335, -10.498, 7.376], [-4.194, -1.96, 7.511], [-8.227, -2.052, 7.496], [-4.247, -10.516, 7.643], [-4.276, -6.243, 7.603], [-8.324, -6.33, 7.464], [-4.436, -8.419, 9.296], [-8.257, -4.187, 8.994], [-8.178, -8.564, 9.087], [-4.224, -4.015, 9.093], [-4.052, 0.14, 9.203], [-0.053, -0.133, 9.363], [-6.414, -6.606, 9.69], [-2.023, -3.939, 10.194], [-10.465, -9.002, 10.228], [-6.239, -4.159, 10.652], [-6.217, -9.415, 10.983], [-1.829, -1.357, 10.867], [-10.501, -12.039, 10.838], [-10.247, -6.533, 11.048], [-8.242, -2.833, 11.779], [-4.013, -5.314, 11.731], [-3.944, -10.354, 11.812], [-8.176, -12.84, 11.764], [-8.2, -7.897, 11.726], [-6.092, -6.65, 12.331], [-6.069, -11.618, 12.57], [-6.12, -1.563, 12.526], [-1.919, -4.102, 12.658], [-10.263, -9.095, 12.692], [-8.17, -10.378, 12.99], [-4.021, -2.815, 12.968], [-4.026, -7.834, 13.047], [-8.172, -5.399, 13.039], [-4.012, -12.865, 13.093], [-6.111, -4.098, 13.638], [-6.091, -9.098, 13.744], [-1.916, -1.583, 13.717], [-10.283, -11.611, 13.694], [-10.282, -6.603, 13.767], [-4.036, -5.337, 14.46], [-8.174, -7.849, 14.48], [-8.191, -2.865, 14.504], [-4.0, -10.339, 14.52], [-8.19, -12.864, 14.494], [-6.114, -1.585, 15.105], [-1.938, -4.103, 15.169], [-6.107, -6.593, 15.084], [-10.272, -9.084, 15.219], [-6.091, -11.603, 15.113], [-4.026, -2.832, 15.78], [-8.188, -5.35, 15.812], [-4.025, -7.836, 15.81], [-8.186, -10.356, 15.797], [-4.01, -12.858, 15.83], [-6.105, -4.09, 16.488], [-1.932, -6.592, 16.53], [-6.101, -9.101, 16.522], [-10.272, -11.608, 16.509], [-1.929, -1.591, 16.501], [-8.19, -2.84, 17.176], [-4.024, -5.339, 17.157], [-8.19, -7.848, 17.174], [-4.005, -10.35, 17.186], [-8.19, -12.861, 17.162], [-1.931, -4.093, 17.86], [-6.106, -6.592, 17.86], [-10.273, -9.098, 17.896], [-6.095, -11.609, 17.848], [-6.103, -1.582, 17.865], [-8.195, -5.345, 18.572], [-4.018, -7.845, 18.574], [-8.182, -10.358, 18.564], [-4.008, -12.853, 18.574], [-4.022, -2.845, 18.551], [-6.113, -4.086, 19.232], [-1.932, -6.6, 19.241], [-6.102, -9.096, 19.236], [-10.27, -11.601, 19.246], [-1.925, -1.592, 19.181], [-4.03, -5.349, 19.934], [-8.199, -7.85, 19.943], [-4.006, -10.34, 19.964], [-8.189, -12.874, 19.933], [-8.189, -2.826, 19.957], [-6.122, -6.587, 20.624], [-10.27, -9.108, 20.689], [-6.096, -11.606, 20.542], [-6.097, -1.584, 20.656], [-1.934, -4.101, 20.552]]}, "structure_relaxed_in_r2scan": {"lattice_angstrom": [[-8.351, 0.0, 0.0], [-4.176, -12.527, 0.0], [0.236, -5.614, 36.982]], "species": ["Si", "Si", "Si", "Si", "Si", "Ti", "Ti", "Ti", "Ti", "Ti", "Si", "Si", "Si", "Si", "Si", "Si", "Si", "Si", "Si", "Si", "Ti", "Ti", "Ti", "Ti", "Ti", "Ga", "Ga", "Ga", "Ga", "Ga", "Ti", "Ga", "Sb", "Sb", "Sb", "Sb", "Sb", "Sb", "Ga", "Ga", "Ga", "Ga", "Ga", "Ga", "As", "As", "As", "As", "As", "As", "Ga", "Ga", "Ga", "Ga", "Ga", "Ga", "Sb", "Sb", "Sb", "Sb", "Sb", "Sb", "Ga", "Ga", "Ga", "Ga", "Ga", "Ga", "As", "As", "As", "As", "As", "As", "Ga", "Ga", "Ga", "Ga", "Ga", "Ga", "Sb", "Sb", "Sb", "Sb", "Sb", "Sb", "Ga", "Ga", "Ga", "Ga", "Ga", "Ga", "As", "As", "As", "As", "As", "As", "Ga", "Ga", "Ga", "Ga", "Ga", "Ga", "Sb", "Sb", "Sb", "Sb", "Sb", "Sb", "Ga", "Ga", "Ga", "Ga", "Ga", "Ga", "Ti", "Ga", "As", "As", "As", "As", "As", "As", "Ti", "Ti", "Ti", "Ti", "Ti", "Si", "Si", "Si", "Si", "Si", "Si", "Si", "Si", "Si", "Si", "Ti", "Ti", "Ti", "Ti", "Ti", "Si", "Si", "Si", "Si", "Si", "Si", "Si", "Si", "Si", "Si", "Ti", "Ti", "Ti", "Ti", "Ti", "Si", "Si", "Si", "Si", "Si", "Si", "Si", "Si", "Si", "Si", "Ti", "Ti", "Ti", "Ti", "Ti", "Si", "Si", "Si", "Si", "Si", "Si", "Si", "Si", "Si", "Si", "Ti", "Ti", "Ti", "Ti", "Ti", "Si", "Si", "Si", "Si", "Si"], "cartesian_positions_angstrom": [[-4.26, -2.239, -15.729], [-4.227, -7.227, -15.723], [-8.448, -9.771, -15.735], [-8.428, -4.75, -15.737], [-4.275, -12.247, -15.695], [-6.325, -8.52, -15.067], [-2.171, -0.983, -14.868], [-10.532, -11.003, -14.912], [-6.347, -3.488, -14.889], [-2.158, -6.006, -14.892], [-8.465, -2.253, -14.251], [-8.437, -7.336, -14.215], [-4.25, -9.696, -14.192], [-8.425, -12.247, -14.153], [-4.189, -4.711, -14.017], [-6.319, -10.934, -13.824], [-6.352, -6.088, -13.975], [-6.357, -0.857, -13.711], [-2.135, -3.503, -13.502], [-10.502, -8.505, -13.57], [-4.332, -2.271, -13.076], [-4.235, -7.176, -13.003], [-8.319, -4.758, -13.066], [-8.375, -9.765, -13.025], [-4.353, -12.282, -12.961], [-6.632, -7.988, -12.261], [-10.652, -10.755, -12.178], [-6.82, -2.588, -12.068], [-10.217, -6.286, -12.088], [-2.224, -1.222, -11.955], [-5.711, -4.992, -11.879], [-6.388, -11.123, -11.406], [-7.96, -6.111, -10.429], [-4.349, -2.122, -10.318], [-3.887, -6.274, -10.27], [-8.631, -2.027, -10.257], [-4.151, -10.427, -10.245], [-8.616, -10.477, -10.226], [-8.305, -8.254, -8.781], [-8.387, -4.181, -8.674], [-4.068, -4.158, -8.676], [-8.336, 0.021, -8.639], [-4.339, -0.06, -8.637], [-4.104, -8.291, -8.637], [-10.369, -8.327, -7.295], [-2.06, -4.162, -7.228], [-6.242, -8.334, -7.328], [-6.232, -4.163, -7.334], [-10.502, -12.549, -7.19], [-6.327, -12.518, -7.335], [-10.431, -10.415, -5.898], [-10.439, -6.264, -5.892], [-6.274, -10.437, -5.932], [-6.258, -6.245, -5.929], [-6.262, -2.133, -5.888], [-2.09, -2.045, -5.907], [-8.351, -10.439, -4.326], [-8.351, -6.264, -4.326], [-4.176, -10.439, -4.326], [-4.176, -6.264, -4.326], [-4.176, -2.088, -4.326], [-8.351, -2.088, -4.326], [-8.351, -8.351, -2.748], [-8.351, -4.176, -2.748], [-4.176, -8.351, -2.748], [-4.176, -4.176, -2.748], [-8.351, -12.527, -2.748], [0.0, 0.0, -2.748], [-10.439, -8.351, -1.374], [-2.088, -4.176, -1.374], [-6.264, -8.351, -1.374], [-6.264, -4.176, -1.374], [-10.439, -12.527, -1.374], [-6.264, -12.527, -1.374], [-10.439, -10.439, 0.0], [-10.439, -6.264, 0.0], [-6.264, -10.439, 0.0], [-6.264, -6.264, 0.0], [-6.264, -2.088, 0.0], [-2.088, -2.088, 0.0], [-8.351, -10.439, 1.579], [-8.351, -6.264, 1.579], [-4.176, -10.439, 1.579], [-4.176, -6.264, 1.579], [-4.176, -2.088, 1.579], [-8.351, -2.088, 1.579], [-8.351, -8.351, 3.158], [-8.351, -4.176, 3.158], [-4.176, -8.351, 3.158], [-4.176, -4.176, 3.158], [-8.351, -12.527, 3.158], [0.0, 0.0, 3.158], [-10.439, -8.351, 4.531], [-2.088, -4.176, 4.531], [-6.264, -8.351, 4.531], [-6.264, -4.176, 4.531], [-10.439, -12.527, 4.531], [-6.264, -12.527, 4.531], [-10.528, -10.454, 5.983], [-10.506, -6.271, 5.914], [-6.207, -10.456, 5.897], [-6.256, -6.259, 5.84], [-6.214, -2.068, 5.86], [-2.045, -2.081, 5.973], [-8.314, -10.471, 7.417], [-4.194, -1.969, 7.5], [-8.216, -2.024, 7.505], [-4.256, -10.46, 7.657], [-4.282, -6.234, 7.562], [-8.325, -6.287, 7.434], [-4.292, -8.369, 9.415], [-8.245, -4.163, 9.008], [-8.218, -8.462, 9.053], [-4.233, -4.029, 9.086], [-4.025, 0.117, 9.19], [-0.075, -0.1, 9.382], [-6.329, -6.558, 9.646], [-2.027, -3.95, 10.178], [-10.375, -9.204, 10.214], [-6.254, -4.169, 10.634], [-6.162, -9.335, 10.918], [-1.837, -1.382, 10.864], [-10.482, -11.976, 10.819], [-10.25, -6.538, 11.045], [-8.246, -2.866, 11.769], [-3.996, -5.329, 11.702], [-3.991, -10.376, 11.848], [-8.194, -12.864, 11.759], [-8.198, -7.93, 11.698], [-6.086, -6.643, 12.28], [-6.084, -11.636, 12.495], [-6.155, -1.58, 12.448], [-1.922, -4.119, 12.633], [-10.292, -9.11, 12.665], [-8.179, -10.387, 12.976], [-4.03, -2.834, 12.94], [-4.037, -7.828, 13.064], [-8.165, -5.413, 13.046], [-4.025, -12.88, 13.131], [-6.114, -4.106, 13.641], [-6.087, -9.108, 13.702], [-1.929, -1.595, 13.691], [-10.292, -11.618, 13.652], [-10.281, -6.618, 13.735], [-4.036, -5.346, 14.456], [-8.168, -7.858, 14.471], [-8.203, -2.873, 14.49], [-4.005, -10.358, 14.53], [-8.204, -12.873, 14.484], [-6.123, -1.587, 15.093], [-1.942, -4.106, 15.179], [-6.104, -6.6, 15.107], [-10.269, -9.09, 15.216], [-6.1, -11.634, 15.089], [-4.036, -2.837, 15.781], [-8.184, -5.353, 15.824], [-4.026, -7.849, 15.826], [-8.182, -10.367, 15.8], [-4.016, -12.868, 15.864], [-6.107, -4.093, 16.507], [-1.932, -6.599, 16.523], [-6.1, -9.12, 16.513], [-10.272, -11.615, 16.507], [-1.942, -1.595, 16.505], [-8.201, -2.843, 17.177], [-4.023, -5.345, 17.173], [-8.193, -7.859, 17.18], [-4.009, -10.36, 17.192], [-8.194, -12.864, 17.169], [-1.937, -4.099, 17.871], [-6.11, -6.601, 17.862], [-10.278, -9.103, 17.892], [-6.1, -11.618, 17.843], [-6.11, -1.584, 17.854], [-8.2, -5.352, 18.593], [-4.022, -7.852, 18.584], [-8.185, -10.364, 18.568], [-4.012, -12.856, 18.583], [-4.028, -2.843, 18.557], [-6.117, -4.088, 19.23], [-1.939, -6.615, 19.262], [-6.104, -9.103, 19.256], [-10.275, -11.598, 19.26], [-1.926, -1.593, 19.187], [-4.035, -5.353, 19.957], [-8.2, -7.859, 19.964], [-4.005, -10.347, 19.989], [-8.195, -12.882, 19.949], [-8.192, -2.837, 19.976], [-6.122, -6.593, 20.639], [-10.276, -9.112, 20.707], [-6.098, -11.617, 20.55], [-6.104, -1.591, 20.658], [-1.944, -4.091, 20.567]]}}, {"contact_face": "(113)", "contact_strains_percent": [0.2, -2.8], "area_angstrom2": 69.7, "formula": "As20Ga33Sb16Si40Ti25", "electron_barrier_eV": 0.12, "hole_barrier_eV": 0.29, "interface_energy_J_per_m2": 1.38, "rough_electron_barriers_at_the_semiconductors_upper_and_lower_faces_from_the_field_in_its_middle_eV": [0.21, 0.02], "k_mesh": [4, 4, 1], "largest_force_eV_per_angstrom": 0.113, "relaxation_settled": true, "thickest_mixed_layer_angstrom": 2.3, "contact_atoms": 65, "contact_atoms_over_3.6_angstrom_from_the_semiconductors": 33, "structure_from_the_learned_potential": {"lattice_angstrom": [[-8.351, 0.0, 0.0], [-4.176, -8.351, 0.0], [-4.524, -3.845, 38.018]], "species": ["Ti", "Ti", "Ti", "Ti", "Si", "Si", "Si", "Si", "Si", "As", "Si", "Si", "Ti", "Ti", "Ti", "Ti", "As", "As", "As", "Ti", "Ga", "Ga", "Ga", "Ga", "Sb", "Sb", "Sb", "Sb", "Ga", "Ga", "Ga", "Ga", "As", "As", "As", "As", "Ga", "Ga", "Ga", "Ga", "Sb", "Sb", "Sb", "Sb", "Ga", "Ga", "Ga", "Ga", "As", "As", "As", "As", "Ga", "Ga", "Ga", "Ga", "Sb", "Sb", "Sb", "Sb", "Ga", "Ga", "Ga", "Ga", "As", "As", "As", "As", "Ga", "Ga", "Ga", "Ga", "Sb", "Sb", "Sb", "Sb", "Ga", "Ga", "Ga", "Ga", "As", "As", "As", "As", "Ga", "Si", "Ti", "Ti", "Ti", "Ti", "Si", "Si", "Si", "Si", "Si", "Si", "Si", "Si", "Ti", "Ti", "Ti", "Ti", "Si", "Si", "Si", "Si", "Si", "Si", "Si", "Si", "Ti", "Ti", "Ti", "Ti", "Si", "Si", "Si", "Si", "Si", "Si", "Si", "Si", "Ti", "Ti", "Ti", "Ti", "Si", "Si", "Si", "Si", "Si", "Si", "Si", "Si"], "cartesian_positions_angstrom": [[-8.012, -7.914, -16.926], [-10.104, -3.726, -16.826], [-3.822, -5.945, -16.242], [-5.974, -1.772, -16.207], [-1.748, -1.11, -16.179], [-8.012, -5.367, -16.078], [-10.126, -7.455, -15.573], [-3.954, -3.33, -15.487], [-6.03, -7.013, -15.431], [-7.913, -2.829, -14.86], [-3.815, -0.938, -14.781], [-9.966, -5.119, -14.562], [-8.181, -0.196, -14.545], [-5.978, -4.54, -14.43], [-1.884, -2.534, -14.12], [-8.108, -6.804, -13.893], [-3.954, -6.075, -13.666], [-5.799, -0.448, -13.438], [-2.023, -0.155, -13.059], [-8.387, -4.146, -12.55], [-5.999, -2.697, -12.161], [-6.191, -5.83, -12.019], [-10.748, -5.182, -11.901], [-1.971, -2.346, -11.493], [-8.491, -6.221, -10.468], [-8.029, -2.154, -10.248], [-4.218, -2.169, -10.209], [-4.252, -6.144, -10.206], [-8.381, -8.331, -8.758], [-8.323, -4.223, -8.658], [-12.483, -8.312, -8.719], [-4.226, -4.168, -8.527], [-10.428, -4.171, -7.284], [-6.296, -4.202, -7.207], [-10.426, -8.311, -7.304], [-2.089, 0.003, -7.37], [-10.436, -6.235, -5.898], [-6.262, -6.297, -5.896], [-6.27, -2.073, -5.901], [-2.086, -2.078, -5.924], [-8.351, -6.264, -4.326], [-4.176, -6.264, -4.326], [-4.176, -2.088, -4.326], [-8.351, -2.088, -4.326], [-8.351, -4.176, -2.748], [-4.176, -4.176, -2.748], [-4.176, 0.0, -2.748], [0.0, 0.0, -2.748], [-10.439, -4.176, -1.374], [-6.264, -4.176, -1.374], [-10.439, -8.351, -1.374], [-2.088, 0.0, -1.374], [-10.439, -6.264, 0.0], [-6.264, -6.264, 0.0], [-6.264, -2.088, 0.0], [-2.088, -2.088, 0.0], [-8.351, -6.264, 1.579], [-4.176, -6.264, 1.579], [-4.176, -2.088, 1.579], [-8.351, -2.088, 1.579], [-8.351, -4.176, 3.158], [-4.176, -4.176, 3.158], [-4.176, 0.0, 3.158], [0.0, 0.0, 3.158], [-10.439, -4.176, 4.531], [-6.264, -4.176, 4.531], [-10.439, -8.351, 4.531], [-2.088, 0.0, 4.531], [-10.37, -6.269, 5.948], [-6.247, -6.282, 5.905], [-6.227, -2.058, 5.891], [-2.177, -2.093, 5.906], [-8.372, -2.001, 7.378], [-4.159, -6.249, 7.482], [-8.265, -6.466, 7.578], [-4.225, -2.19, 7.609], [-8.423, -4.168, 8.772], [-4.157, -8.332, 9.1], [-4.619, -4.353, 9.281], [-3.932, -0.207, 9.431], [-2.215, -4.034, 10.04], [-10.278, -7.977, 10.59], [-5.99, -7.458, 10.814], [-7.85, -3.166, 11.02], [-4.111, -2.399, 11.197], [-10.217, -5.793, 11.533], [-5.972, -4.868, 11.676], [-8.121, -0.732, 11.778], [-8.094, -7.179, 12.333], [-1.758, -2.967, 12.403], [-3.985, -6.409, 12.52], [-6.126, -2.316, 12.645], [-8.109, -4.627, 13.111], [-1.89, -0.401, 13.102], [-10.22, -8.244, 13.284], [-3.986, -3.996, 13.296], [-6.09, -6.252, 13.876], [-8.18, -2.091, 13.957], [-3.999, -1.406, 14.056], [-10.263, -5.574, 14.063], [-4.001, -7.825, 14.652], [-6.101, -3.678, 14.74], [-8.193, -7.144, 14.869], [-1.952, -2.98, 14.91], [-6.1, -1.066, 15.493], [-4.016, -5.234, 15.475], [-8.237, -4.66, 15.667], [-1.956, -0.476, 15.65], [-10.316, -6.92, 16.22], [-4.057, -2.734, 16.236], [-8.236, -2.059, 16.461], [-6.153, -6.232, 16.434], [-4.062, -0.133, 17.045], [-10.338, -4.321, 17.048], [-6.169, -3.629, 17.25], [-4.085, -7.806, 17.212], [-8.269, -5.897, 17.822], [-2.002, -1.703, 17.816], [-6.189, -1.137, 17.992], [-4.103, -5.332, 18.005], [-8.286, -3.41, 18.58], [-6.197, -7.586, 18.606], [-10.388, -6.911, 18.776], [-4.12, -2.722, 18.788], [-6.222, -4.995, 19.356], [-8.295, -0.792, 19.381], [-4.149, -0.112, 19.597], [-10.4, -4.309, 19.6], [-6.241, -2.373, 20.139], [-4.138, -6.551, 20.146], [-8.385, -5.998, 20.359], [-2.083, -1.786, 20.299], [-6.269, 0.104, 20.989], [-4.162, -4.067, 20.934]]}, "structure_relaxed_in_r2scan": {"lattice_angstrom": [[-8.351, 0.0, 0.0], [-4.176, -8.351, 0.0], [-4.525, -3.834, 38.011]], "species": ["Ti", "Ti", "Ti", "Ti", "Si", "Si", "Si", "Si", "Si", "As", "Si", "Si", "Ti", "Ti", "Ti", "Ti", "As", "As", "As", "Ti", "Ga", "Ga", "Ga", "Ga", "Sb", "Sb", "Sb", "Sb", "Ga", "Ga", "Ga", "Ga", "As", "As", "As", "As", "Ga", "Ga", "Ga", "Ga", "Sb", "Sb", "Sb", "Sb", "Ga", "Ga", "Ga", "Ga", "As", "As", "As", "As", "Ga", "Ga", "Ga", "Ga", "Sb", "Sb", "Sb", "Sb", "Ga", "Ga", "Ga", "Ga", "As", "As", "As", "As", "Ga", "Ga", "Ga", "Ga", "Sb", "Sb", "Sb", "Sb", "Ga", "Ga", "Ga", "Ga", "As", "As", "As", "As", "Ga", "Si", "Ti", "Ti", "Ti", "Ti", "Si", "Si", "Si", "Si", "Si", "Si", "Si", "Si", "Ti", "Ti", "Ti", "Ti", "Si", "Si", "Si", "Si", "Si", "Si", "Si", "Si", "Ti", "Ti", "Ti", "Ti", "Si", "Si", "Si", "Si", "Si", "Si", "Si", "Si", "Ti", "Ti", "Ti", "Ti", "Si", "Si", "Si", "Si", "Si", "Si", "Si", "Si"], "cartesian_positions_angstrom": [[-8.003, -7.892, -16.903], [-10.092, -3.712, -16.806], [-3.817, -5.941, -16.218], [-5.98, -1.76, -16.178], [-1.768, -1.101, -16.164], [-8.027, -5.357, -16.08], [-10.13, -7.438, -15.574], [-3.984, -3.323, -15.494], [-6.016, -7.01, -15.403], [-7.921, -2.808, -14.866], [-3.824, -0.937, -14.798], [-9.982, -5.131, -14.55], [-8.175, -0.196, -14.531], [-6.005, -4.545, -14.388], [-1.906, -2.559, -14.111], [-8.072, -6.766, -13.93], [-3.947, -6.038, -13.657], [-5.811, -0.484, -13.466], [-1.997, -0.096, -13.106], [-8.405, -4.135, -12.596], [-5.962, -2.732, -12.141], [-6.242, -5.837, -11.993], [-10.729, -5.173, -11.843], [-1.94, -2.361, -11.516], [-8.498, -6.239, -10.426], [-8.001, -2.14, -10.257], [-4.182, -2.162, -10.21], [-4.28, -6.153, -10.214], [-8.392, -8.345, -8.747], [-8.317, -4.214, -8.677], [-12.493, -8.317, -8.722], [-4.227, -4.168, -8.524], [-10.422, -4.172, -7.287], [-6.299, -4.199, -7.205], [-10.434, -8.317, -7.301], [-2.094, -0.006, -7.364], [-10.434, -6.238, -5.904], [-6.261, -6.304, -5.902], [-6.273, -2.072, -5.903], [-2.087, -2.08, -5.925], [-8.351, -6.264, -4.326], [-4.176, -6.264, -4.326], [-4.176, -2.088, -4.326], [-8.351, -2.088, -4.326], [-8.351, -4.176, -2.748], [-4.176, -4.176, -2.748], [-4.176, 0.0, -2.748], [0.0, 0.0, -2.748], [-10.439, -4.176, -1.374], [-6.264, -4.176, -1.374], [-10.439, -8.351, -1.374], [-2.088, 0.0, -1.374], [-10.439, -6.264, 0.0], [-6.264, -6.264, 0.0], [-6.264, -2.088, 0.0], [-2.088, -2.088, 0.0], [-8.351, -6.264, 1.579], [-4.176, -6.264, 1.579], [-4.176, -2.088, 1.579], [-8.351, -2.088, 1.579], [-8.351, -4.176, 3.158], [-4.176, -4.176, 3.158], [-4.176, 0.0, 3.158], [0.0, 0.0, 3.158], [-10.439, -4.176, 4.531], [-6.264, -4.176, 4.531], [-10.439, -8.351, 4.531], [-2.088, 0.0, 4.531], [-10.373, -6.275, 5.958], [-6.229, -6.287, 5.92], [-6.224, -2.053, 5.887], [-2.191, -2.091, 5.917], [-8.373, -2.036, 7.37], [-4.141, -6.258, 7.508], [-8.254, -6.473, 7.585], [-4.246, -2.194, 7.608], [-8.456, -4.191, 8.801], [-4.142, -8.371, 9.086], [-4.698, -4.335, 9.278], [-3.925, -0.21, 9.432], [-2.267, -4.011, 10.014], [-10.271, -7.926, 10.6], [-5.933, -7.422, 10.784], [-7.87, -3.166, 11.012], [-4.076, -2.381, 11.27], [-10.224, -5.714, 11.578], [-5.976, -4.886, 11.688], [-8.134, -0.718, 11.812], [-8.077, -7.193, 12.267], [-1.754, -2.975, 12.397], [-3.978, -6.409, 12.52], [-6.12, -2.303, 12.624], [-8.131, -4.649, 13.033], [-1.898, -0.408, 13.094], [-10.188, -8.213, 13.272], [-3.987, -3.99, 13.272], [-6.06, -6.245, 13.892], [-8.164, -2.115, 13.953], [-3.995, -1.402, 14.05], [-10.262, -5.568, 14.073], [-4.0, -7.844, 14.62], [-6.11, -3.681, 14.72], [-8.183, -7.144, 14.849], [-1.959, -2.982, 14.901], [-6.098, -1.083, 15.48], [-4.025, -5.245, 15.457], [-8.236, -4.654, 15.662], [-1.959, -0.477, 15.637], [-10.307, -6.917, 16.222], [-4.058, -2.73, 16.232], [-8.244, -2.059, 16.452], [-6.159, -6.227, 16.438], [-4.074, -0.14, 17.036], [-10.342, -4.33, 17.045], [-6.18, -3.637, 17.24], [-4.102, -7.81, 17.213], [-8.274, -5.898, 17.82], [-2.002, -1.722, 17.805], [-6.2, -1.12, 17.991], [-4.109, -5.314, 17.995], [-8.278, -3.402, 18.583], [-6.201, -7.579, 18.614], [-10.391, -6.894, 18.79], [-4.114, -2.71, 18.788], [-6.226, -4.99, 19.362], [-8.297, -0.786, 19.382], [-4.17, -0.118, 19.599], [-10.407, -4.299, 19.597], [-6.239, -2.37, 20.134], [-4.152, -6.548, 20.142], [-8.384, -5.97, 20.366], [-2.099, -1.755, 20.297], [-6.271, 0.122, 21.0], [-4.169, -4.06, 20.934]]}}], "notes_on_the_results": {"notes": ["in cell 4 the two interfaces together are rich in the semiconductor's anions, as the search could choose among a face's endings and add atoms; a real contact with fewer to draw on could have another barrier", "at electron barriers under 0.19 eV the Fermi level is inside r²SCAN's own conduction band, whose electrons may hold the barrier up", "in 1 of its 4 cells the two crystals have mixed, so the interface isn't abrupt: the barrier there is that of the mixed layer found, and not of the contact's own crystal and face, and the interface energy includes the heat of that reaction, as far as this thin cell and short search let it go", "the search could add or remove atoms at the chemical potentials given, as if from a reservoir, and the interface energy includes what that gained; had the two crystals been their only source, with pure elements left over or the alloy's proportions shifted, the same cells would give 1.65 J/m², or less if those elements reacted in turn", "along (001) this ordered alloy is a stack of pure planes, and the search tried only three of each face's four endings, so which parent compound's layer meets the contact, and a surplus of up to a plane, may come from that limit or from only a slight preference"]}, "run_times": ["structure search with the learned potential PET-MAD, 7 runs (131 to 213 atoms): 654 to 1,342 s each on 16 vCPUs (AMD EPYC, Intel Xeon).", "r²SCAN relaxation in our DFT code, 4 runs (134 to 194 atoms): 138 to 268 s each on 16 vCPUs (AMD EPYC).", "r²SCAN single point in our DFT code (190 atoms): 190 s on 60 vCPUs (AMD EPYC).", "r²SCAN single point in our DFT code, 2 runs (134 to 136 atoms): 194 to 425 s each on 16 vCPUs (AMD EPYC, Intel Xeon).", "r²SCAN single point in our DFT code (194 atoms): 301 s on 60 vCPUs (Intel Xeon)."]}